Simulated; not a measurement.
{"formula": "CsBaCrO4", "space_group": "P2_1/m", "property": "magnetic ground state among collinear orders", "method": {"name": "r²SCAN+U (U = 1 eV on Cr)", "program": "dft", "known_error": "On oxides and halides with a U in our tests, it told rightly whether a magnet has a net moment or is an antiferromagnet in 158 of 184, missed measured ordered moments by 0.3 μB on average, and gave an order to 10 of 11 that really have none. Its competing phases and elements may have used any of our builds. Put on one zero, their energies agreed within 0.13 meV per atom in nine of ten, but about one magnetic run in fifty ended in another state."}, "notes": ["The moments are spins alone, and a site's is that within a sphere whose radius is about 0.4 of its atom's shortest bond."], "caution": "Some of these results are doubtful; see the notes after them.", "values": {"magnetic_order": "ferromagnetic", "kind_of_order_is_decided_in_this_method": false, "net_moment_μB_per_formula_unit": 1.0, "magnetisation_T": 0.079, "site_moments_μB": {"Cr": 0.76}, "list_of_orders": [{"order": "spins opposed in half of the Cr–Cr pairs at 4.97 Å, half at 5.47 Å, half at 5.99 Å and none at 6.40 Å", "energy_meV_per_magnetic_atom": -0.1}, {"order": "spins opposed in half of the Cr–Cr pairs at 4.97 Å, half at 5.47 Å, half at 5.99 Å and all at 6.40 Å", "energy_meV_per_magnetic_atom": 0.0}, {"order": "spins opposed in none of the Cr–Cr pairs at 4.97 Å, none at 5.47 Å, all at 5.99 Å and none at 6.40 Å", "energy_meV_per_magnetic_atom": 0.0}, {"order": "parallel spins", "energy_meV_per_magnetic_atom": 0}, {"order": "spins opposed in all of the Cr–Cr pairs at 4.97 Å, none at 5.47 Å, all at 5.99 Å and all at 6.40 Å", "energy_meV_per_magnetic_atom": 0.5}]}, "structure": {"cell": {"a": 6.403, "b": 5.921, "c": 8.105, "beta": 105.04}, "sites": [["Cs", "2e", 0.2191, 0.25, 0.4411], ["Ba", "2e", 0.2623, 0.25, 0.9455], ["Cr", "2e", 0.7222, 0.25, 0.8183], ["O", "2e", 0.8796, 0.25, 0.0235], ["O", "2e", 0.8975, 0.25, 0.6934], ["O", "4f", 0.4461, 0.5232, 0.2078]], "relaxed_in": "r²SCAN+U (U = 1 eV on Cr)", "starting_structure": "a calculated one from the Alexandria database"}, "ground_state": {"method": "r²SCAN+U", "program": "dft", "energy_above_hull_meV_per_atom": 44}, "notes_on_the_results": {"notes": ["By their coarse meshes of k-points, the list's energies can be several meV off.", "The lowest orders that were compared lie within 1 meV per magnetic atom of each other, so in this method the crystal would order only below about 10 K, if at all, unless other pairs of spins couple more strongly.", "The magnetic order is undecided, since the lowest states are too close to rank with confidence. One of them has opposed spins and no net moment, and the values are for another.", "No state is clearly lower than this one, of those found from 11 collinear starts. The list's distances and energies, per Cr, are from rougher runs with fewer k-points, on the structure relaxed from parallel spins. With the full k-points, and relaxed only where that promised a gain, the best other state lies 0.1 meV per Cr lower. That is so slight that parallel spins are shown by convention. The gap depends on the order: in r²SCAN+U and on the same k-points, another state, with opposed spins and no net moment, has a gap that is 0.17 eV wider. The list leaves out further states, from +0.1 up.", "The electrons with a U may settle in several states, and this is the lowest that a search found in this cell.", "In our tests on oxides of tetravalent or pentavalent Cr, so narrow a gap in r²SCAN with a U was typically a quarter of HSE06's. So it may be several times too narrow, though the only one that we could set against measurement was too wide."]}}